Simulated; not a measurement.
{"formula": "CaMgSn5", "space_group": "Cmmm", "property": "relaxed structure and formation energy", "method": {"name": "r²SCAN", "program": "dft", "known_error": "On alloys and other crystals with few anions or none in our tests, it missed measured formation enthalpies by 0.05 eV per atom and volumes by 1.5% on average. Its competing phases and elements may have used any of our builds. Put on one zero, their energies agreed within 0.13 meV per atom in nine of ten, but about one magnetic run in fifty ended in another state."}, "notes": ["A learned potential took the relaxation's first steps, and DFT finished it. No distortion of lower symmetry was looked for, except any that an order of spins or orbitals brings, so the crystal may be unstable against one.", "The values with spin–orbit coupling rest on a further run, with no atom moved. All the others leave it out.", "The hull is built from a list of measured and predicted phases of these elements, in the same method. Most of those were relaxed by a learned potential and then loosely by DFT, which in a few left the potential's cell as it was.", "The states at the Fermi level are averaged over about 0.1 eV.", "A label such as Sn1 counts that element's sites, in the structure's order.", "The formation energy is relative to fcc Ca, hcp Mg and grey Sn.", "Our list of phases has no other structure of this formula, so none was compared.", "r²SCAN puts grey tin, the reference for Sn, about 0.1 eV per atom too far below white tin, the metal (against the real difference in Mehl et al., arXiv:2010.07168). So a metal's formation energy can be about 0.1 eV too high for each Sn atom, as our fit to measured intermetallics also finds, with a wide scatter. That changes its energy above the hull only where elemental Sn is a competing phase."], "values": {"formation_energy_eV_per_atom": -0.131, "energy_above_hull_meV_per_atom": 160, "cohesive_energy_eV_per_atom": 3.0, "band_gap_eV": 0.0, "states_at_fermi_level_per_eV_per_atom": 0.45, "unenhanced_sommerfeld_coefficient_mJ_per_K2_per_mol_of_atoms": 1.06, "density_g_per_cm3": 5.6, "volume_Å3_per_atom": 27.87, "magnetic_order": "none", "formation_energy_with_spin_orbit_eV_per_atom": -0.129, "band_gap_with_spin_orbit_eV": 0.0, "states_at_fermi_level_with_spin_orbit_per_eV_per_atom": 0.45, "dimensions_of_bonding": 3, "is_polar": false, "nearest_neighbours_Å": {"Sn–Sn": 2.99, "Ca–Sn": 3.15, "Mg–Sn": 3.21}, "neighbours": {"Ca": "10 Sn (2 at 3.15 and 8 at 3.35 Å)", "Mg": "10 Sn (2 at 3.21 and 8 at 3.24 Å)", "Sn1": "2 Ca at 3.15 Å, 2 Mg at 3.21 Å and 8 Sn at 3.35 Å [cuboctahedron]", "Sn2": "6 Sn at 2.99 to 3.43 Å, 2 Mg at 3.24 Å and 2 Ca at 3.35 Å"}, "lowest_mixture_of_other_formulas": [{"formula": "CaSn2", "space_group": "R-3m", "share_of_atoms": 0.429, "formation_energy_eV_per_atom": -0.548, "structure_is_by_analogy": true}, {"formula": "Sn", "share_of_atoms": 0.357}, {"formula": "Mg2Sn", "space_group": "Fm-3m", "share_of_atoms": 0.214, "formation_energy_eV_per_atom": -0.26, "structure_is_from": "the Materials Project"}], "energy_above_that_mixture_meV_per_atom": 160}, "structure": {"cell": {"a": 6.31, "b": 9.628, "c": 6.424}, "sites": [["Ca", "2a", 0, 0, 0], ["Mg", "2c", 0.5, 0, 0.5], ["Sn", "2b", 0.5, 0, 0], ["Sn", "8m", 0.25, 0.25, 0.2674]], "relaxed_in": "r²SCAN", "before_relaxation": {"source": "a calculated one from the Alexandria database", "space_group": "Cmmm", "cell": {"a": 6.371, "b": 9.676, "c": 6.452}, "sites": [["Ca", "2a", 0, 0, 0], ["Mg", "2c", 0.5, 0, 0.5], ["Sn", "2b", 0.5, 0, 0], ["Sn", "8m", 0.25, 0.25, 0.2661]]}}, "notes_on_the_results": {"notes": ["No moments survive from a start with parallel spins."]}, "run_times": {"relaxation_and_ground_state": ["The learned potential PET-MAD, first guess at the structure, which DFT may not use (7 atoms): 9 s on 4 vCPUs (Intel Xeon).", "r²SCAN single point, 4 runs (7 atoms): from 8 s (48 k-points, spin-polarised) to 20 s (180 k-points, spin-polarised, light settings) on 4 vCPUs (Intel Xeon), summing to 57 s.", "r²SCAN relaxation, 2 runs (7 atoms): 8 s (192 k-points, 7 steps) and 13 s (480 k-points, 4 steps) on 16 vCPUs (Intel Xeon).", "r²SCAN single point with band energies (7 atoms, 240 k-points, bands at 210 k-points): 13 s on 16 vCPUs (Intel Xeon).", "r²SCAN single point with density of states (7 atoms, 90 k-points, 720-point k-mesh for the density of states): 26 s on 4 vCPUs (Intel Xeon).", "r²SCAN+SOC single point with density of states (7 atoms, 90 k-points, 720-point k-mesh for the density of states): 32 s on 16 vCPUs (Intel Xeon).", "Together these used 24 vCPU-minutes."]}}